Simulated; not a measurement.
{"formula": "Fe3Sn", "space_group": "Pm-3m", "property": "magnetic ground state among collinear orders", "method": {"name": "r²SCAN", "program": "dft", "known_error": "On metals of V to Ni other than oxides and halides in our tests, it told rightly whether a magnet has a net moment or is an antiferromagnet in 82 of 96, made strong magnets' net moments 14% too large on average, and gave moments to 13 of 22 that have no magnetic order. Its competing phases and elements may have used any of our builds. Put on one zero, their energies agreed within 0.13 meV per atom in nine of ten, but about one magnetic run in fifty ended in another state."}, "notes": ["The moments are spins alone, and a site's is that within a sphere whose radius is about 0.4 of its atom's shortest bond.", "The values with spin–orbit coupling rest on a further run, with no atom moved and the spins started along c. All the others leave it out.", "Moments that are too large can reverse the polarisation's sign, as they do in iron.", "A real form can lie above another if it is made at high pressure or temperature. DFT can also misrank two forms, as r²SCAN puts rutile above anatase, and hcp Co above bcc.", "r²SCAN puts the magnetic metals Cr, Fe and Co too low in energy beside many of their compounds, so one that has been made can seem unstable, most of all where that element is among its competing phases. r²SCAN puts grey tin, the reference for Sn, about 0.1 eV per atom too far below white tin, the metal (against the real difference in Mehl et al., arXiv:2010.07168). So a metal's formation energy can be about 0.1 eV too high for each Sn atom, as our fit to measured intermetallics also finds, with a wide scatter. That changes its energy above the hull only where elemental Sn is a competing phase.", "In our tests r²SCAN made most magnetic metals' net moments too large, a few by over half. A weak moment can be several times too large, and even a large one may not be real."], "caution": "Some of these results are doubtful; see the notes after them.", "values": {"magnetic_order": "ferromagnetic", "kind_of_order_is_decided_in_this_method": true, "net_moment_μB_per_formula_unit": 7.93, "magnetisation_T": 1.65, "site_moments_μB": {"Fe": 2.81, "Sn": -0.12}, "spin_polarisation_at_fermi_level_percent": -14, "with_spin_orbit": {"sizes_of_spin_moments_μB": {"Fe": 2.8}, "net_spin_moment_μB_per_formula_unit": 7.91}, "without_it_on_the_same_k_points": {"sizes_of_spin_moments_μB": {"Fe": 2.8}, "net_spin_moment_μB_per_formula_unit": 7.91}, "list_of_orders": [{"order": "parallel spins", "energy_meV_per_magnetic_atom": 0}, {"order": "spins opposed in 1/4 of the Fe–Fe pairs at 2.70 Å and half at 3.83 Å", "energy_meV_per_magnetic_atom": 143}, {"order": "spins opposed in 1/3 of the Fe–Fe pairs at 2.70 Å and 1/3 at 3.83 Å", "energy_meV_per_magnetic_atom": 173}, {"order": "spins opposed in half of the Fe–Fe pairs at 2.70 Å and all at 3.83 Å", "energy_meV_per_magnetic_atom": 237}]}, "measured": ["Measured on Fe3Sn (P63/mmc): net moment 1.7 μB/atom (at 2 K, by SQUID magnetometry, on a single crystal).", "Measured on Fe3Sn (D0_19, P63/mmc): ordered moment 2.27 μB (for Fe, 77 K).", "Measured on Fe3Sn (P63/mmc): ordered moment 2.27 μB (single crystal, for Fe, 2 K, SQUID saturation magnetisation per Fe).", "Measured on Fe3Sn (P63/mmc): saturation magnetisation 1.48 T (300 K).", "Measured on Fe3Sn (P63/mmc): saturation moment per atom 1.7 μB (single crystal, 2 K, SQUID magnetometry)."], "structure": {"cell": {"a": 3.825}, "sites": [["Fe", "3c", 0, 0.5, 0.5], ["Sn", "1a", 0, 0, 0]], "relaxed_in": "r²SCAN", "starting_structure": "a calculated one from the Alexandria database"}, "ground_state": {"method": "r²SCAN", "program": "dft", "energy_above_hull_meV_per_atom": 92}, "notes_on_the_results": {"notes": ["By their coarse meshes of k-points, the list's energies can be several meV off.", "The polarisation is averaged over about 0.1 eV, and is negative since it favours the minority spin.", "Another structure of this formula, a measured one (COD 1538363) in space group P6_3/mmc, lies 28 meV per atom below the crystal.", "This is the lowest state found from seven collinear starts. The list's distances and energies, per Fe, are from rougher runs with fewer k-points, on the structure relaxed from parallel spins. With the two compared states relaxed and with the full k-points, the best other state of short period (spins opposed in 1/3 of the pairs at 2.70 Å and 1/3 at 3.83 Å) lies 152 meV per Fe higher. An order that turns over less often, as with two layers up and two down, or unevenly, as with one spin in four, lies closer to parallel spins, at +126 meV per Fe with the full k-points, but isn't counted as the best other state. The list leaves out further states, from +273 up."]}}